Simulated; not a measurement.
{"formula": "ScGa3N4", "space_group": "Cm", "property": "second-order optical susceptibility", "method": {"name": "r²SCAN perturbation theory to third order, for the electrons at low frequency with the ions held", "program": "The DFT code, with our own scripts for the figures over directions", "known_error": "In our tests on 17 crystals with gaps over 1.5 eV in r²SCAN, a main entry was typically 15% from the one measured with infrared light and at worst 3 times it, in NaNO₂, and small entries were far rougher."}, "notes": ["The response has local fields but no excitons, and keeps r²SCAN's own gap, which is about 2.6 eV on its k-mesh, though a mesh can miss the band edges.", "d is half of χ⁽²⁾, in Voigt's notation with x along a, y along b and z normal to both. Symmetry, and Kleinman's at low frequency, gives the entries that aren't listed, and all change sign in the inverted crystal.", "A powder's d is Kurtz and Perry's root mean square over orientations, which ignores phase matching. The largest d is a size, without its sign.", "Miller's ratio is the powder's d over the cube of the mean linear susceptibility.", "A direction in square brackets is a lattice vector's.", "The remaining notes are on the crystal's structure and ground state.", "The gap in r²SCAN is typically 20 to 30% too narrow, by our tests."], "values": {"powder_d_pm_per_V": 7.93, "largest_d_with_pump_and_harmonic_polarised_alike_pm_per_V": 11.0, "light_polarised_for_that_d": "along [101]", "d_pm_per_V": {"d31": -8.86, "d32": 8.41, "d12": 3.95, "d11": -3.87, "d33": 2.17, "d13": 1.95}, "refractive_indices_for_light_polarised": {"at θ = 50° from z and φ = 180° from x": 2.389, "along b": 2.399, "at θ = 40° from z and φ = 0° from x": 2.42}, "miller_ratio_pm_per_V": 0.073}, "structure": {"cell": {"a": 11.922, "b": 3.263, "c": 5.664, "beta": 118.33}, "sites": [["Sc", "2a", 0, 0, 0], ["Ga", "2a", 0.2433, 0, 0.9038], ["Ga", "2a", 0.4974, 0, 0.4916], ["Ga", "2a", 0.7493, 0, 0.4161], ["N", "2a", 0.057, 0, 0.7067], ["N", "2a", 0.3067, 0, 0.3015], ["N", "2a", 0.5645, 0, 0.242], ["N", "2a", 0.8014, 0, 0.8011]], "relaxed_in": "r²SCAN", "starting_structure": "an ordered model of a disordered alloy, made by putting other elements into a structure from the Materials Project or the Crystallography Open Database and relaxing it with the learned potential PET-OMat"}, "ground_state": {"method": "r²SCAN", "program": "dft", "energy_above_hull_meV_per_atom": 135, "magnetic_order": "none"}, "run_times": {"this_property": ["r²SCAN DFPT Raman tensors and χ⁽²⁾ with their ground state (8 atoms, 196 k-points, 1,008-point k-mesh for the density and further k-points of its own for the field's response): 1.8 min on 16 vCPUs (AMD EPYC)."]}}